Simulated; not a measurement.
{"formula": "Cs2Rb3AtO6", "space_group": "C2/m", "property": "spin–orbit splittings at the band edges", "method": {"name": "r²SCAN with spin–orbit coupling", "program": "dft", "known_error": "In our tests on 11 semiconductors with no atom heavier than tellurium, r²SCAN's split-off energies were typically 5% under the measured ones (in Carrier and Wei, arXiv:cond-mat/0403409), while its gaps are usually too narrow, and its spin splittings have had only one test against measurement (Sakano et al., arXiv:1205.3005)."}, "notes": ["The bands, and so the gap, were made self-consistent with spin–orbit coupling, with no atom moved.", "The crystal has an inversion, which with time reversal keeps every level twofold, so no band's spins are split.", "Coordinates of k are in the reciprocal axes of the conventional cell.", "The remaining notes are on the crystal's structure and ground state.", "Nearly all the compounds of At from which the hull is built are copies of like elements' compounds, so a missing competing phase is likelier than usual.", "Spin–orbit coupling, left out unless a result names it, is strong in At. In our r²SCAN tests it raised four astatides' formation energies by 0.2 eV per At atom, lowered KAtF₄'s by as much, and narrowed the astatides' gaps by up to 0.9 eV.", "The gap in r²SCAN is typically 20 to 30% too narrow, by our tests."], "values": {"r²SCAN_gap_without_the_coupling_eV": 1.57, "r²SCAN_gap_with_the_coupling_eV": 1.6, "valence_top_at": "near k = (0.12, 0, 0.34)", "conduction_bottom_at": "Γ", "valence_spin_splitting_meV": 0, "valence_spin_splitting_coefficient_α_eV_Å": 0, "conduction_spin_splitting_meV": 0, "conduction_spin_splitting_coefficient_α_eV_Å": 0}, "structure": {"cell": {"a": 6.894, "b": 11.811, "c": 6.851, "beta": 112.02}, "sites": [["Cs", "4g", 0, 0.3232, 0], ["Rb", "2a", 0, 0, 0], ["Rb", "4h", 0, 0.1653, 0.5], ["At", "2d", 0, 0.5, 0.5], ["O", "4i", 0.3289, 0, 0.6841], ["O", "8j", 0.1886, 0.3789, 0.6853]], "relaxed_in": "r²SCAN", "starting_structure": "a guess, made by putting other elements into another crystal's structure, with its cell estimated from like compounds, by learned potentials and a fit to DFT's volumes"}, "ground_state": {"method": "r²SCAN", "program": "dft", "energy_above_hull_meV_per_atom": 0, "magnetic_order": "none"}, "notes_on_the_results": {"notes": ["Without the coupling, the valence edge at the zone-boundary point k = (0, 0, 0.5) has three levels within 178 meV. With it, the second pair of levels there lies 95 meV lower than the first, and the third 179 meV lower. The closest fit to one threefold level has a split-off energy of 20 meV. That doesn't count as a value, since unrelated levels can fit so small an energy by chance.", "Without the coupling, the conduction edge isn't a threefold level that lies clear of the other bands, so it gets no split-off energy."]}, "run_times": {"this_property": ["r²SCAN+SOC single point with band energies (12 atoms, 32 k-points, with a search for the band edges over many further k-points): 6.8 min on 16 vCPUs (Intel Xeon)."]}}